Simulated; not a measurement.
{"formula": "Cs2Hg2UTe4", "space_group": "P2/m", "property": "magnetic ground state among collinear orders", "method": {"name": "r²SCAN+rVV10", "program": "dft", "known_error": "On compounds of Ce, Yb and the actinides in our tests, it told rightly whether a magnet has a net moment or is an antiferromagnet in 29 of 41, and gave moments to 30 of 43 that have no magnetic order. Its competing phases and elements may have used any of our builds. Put on one zero, their energies agreed within 0.13 meV per atom in nine of ten, but about one magnetic run in fifty ended in another state."}, "notes": ["The moments are spins alone, and a site's is that within a sphere whose radius is about 0.4 of its atom's shortest bond.", "A label such as Te1 counts that element's sites, in the structure's order.", "A partly filled 5f shell has several states in r²SCAN, and a calculation can end in one that is up to 0.1 eV per atom above the lowest, with another gap and another ranking of the magnetic orders. An order of the 5f electrons can distort a crystal far more here than it really does: in our tests it strained a cubic one by 3.5%.", "The moments on uranium are the spins alone, without the orbital moment, which opposes the spin and is usually as large or larger. The real moments on uranium, and their order, may be quite different, or they may vanish.", "Spin–orbit coupling, which is left out, splits the 5f bands of uranium, and may change the band gap markedly.", "With moments on an open 5f shell, the gap in r²SCAN+rVV10 was typically one to two thirds of HSE06's in our tests, both without spin–orbit coupling, which may narrow them."], "caution": "Some of these results are doubtful; see the notes after them.", "structure": {"cell": {"a": 8.934, "b": 4.485, "c": 9.676, "beta": 115.85}, "sites": [["Cs", "2m", 0.3991, 0, 0.753], ["Hg", "2n", 0.0397, 0.5, 0.3793], ["U", "1a", 0, 0, 0], ["Te", "2m", 0.2289, 0, 0.3375], ["Te", "2n", 0.2183, 0.5, 0.9573]], "relaxed_in": "r²SCAN+rVV10", "starting_structure": "a calculated one from the Alexandria database"}, "values": {"magnetic_order": "ferromagnetic", "kind_of_order_is_decided_in_this_method": false, "net_moment_μB_per_formula_unit": 2.0, "magnetisation_T": 0.067, "site_moments_μB": {"U": 2.17, "Te1": -0.07, "Te2": -0.05}}, "ground_state": {"method": "r²SCAN+rVV10", "program": "dft", "energy_above_hull_meV_per_atom": 1}, "notes_on_the_results": {"notes": ["By their coarse meshes of k-points, the list's energies can be several meV off.", "The runs in the list of orders had another structure, spin state or filling of the orbitals than the ground state, so their energies don't measure the coupling of its spins.", "The crystal's relaxation began in space group C2/m with 9 atoms in the primitive cell, and didn't keep that symmetry.", "The magnetic order is undecided, since an order that lay near or below parallel spins in rougher runs has no final run on this structure. The values are for the lowest that has one.", "This is the lowest state found from 13 collinear starts. The list's distances and energies, per U, are from rougher runs with fewer k-points, on one structure from earlier in the search, far from the final one. With the two compared states relaxed and with the full k-points, the best other state (spins opposed in all of the pairs at 4.49 Å, all at 8.93 Å and half at 10.18 Å) lies 6.3 meV per U higher. In the list, the states at −80, −66 and 0 are metals.", "Parallel spins gain 403 meV per U by a distortion that changes the crystal's symmetry, to which an opposed order led. Much of that gain may come from another filling of the f orbitals, and not from the atoms' moves.", "Another order, which lay 80 meV per U below parallel spins in the rougher runs, has no final run on this state's structure. So their lead may be smaller.", "Its bands and formation energy have no values with spin–orbit coupling, since the further runs for that didn't find the crystal's gap again, even without the coupling.", "The sizes of their spin moments in μB with the coupling, and in brackets without it, are: U 2.06 (2.20), net 1.94 (2.00) per formula unit."]}}